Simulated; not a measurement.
{"material": "amorphous SiO₂/largely crystalline HfO₂ with an oxide layer of 75% Gd and 25% Th", "family": "dipole layers between amorphous silica and largely crystalline hafnia", "design": {"dopant": "Gd", "codopant": "Th", "share": 25}, "added_cations_1e14_per_cm2": {"Gd": 5.44, "Th": 1.81}, "method": "Learned potentials made this structure. NEP89 quenched the two films, and PET-MAD relaxed them, and then, with every mass set to 25 u, melted the middle of the stack at 5000 K, held it at 3200 K for 4.5 ps, cooled it to 1400 K in 9 ps and then to 100 K, and relaxed it. r²SCAN in VASP at 420 eV (PAW, Γ point, dipole correction) then relaxed it for up to 12 steps, towards 0.12 eV/Å. Atoms tagged 0 stayed where the potentials put them, and those tagged 2 moved as one body. A threshold shift is the vacuum step of a blank, which is the same stack with a layer of HfO₂, less this stack's. The learned potential is poor for open 4f shells, so it melted Y in place of Gd, and only the DFT relaxation tells the two apart. There Gd is trivalent, with its 4f electrons held in the core, so their levels are left out of the gap. Our DFT code has no PAW file of Eu, Gd or Yb with 4f in the core, so VASP calculated these cells. The undoped ones are our DFT code's.", "check_against_measurements": "This method missed its check: for six elements, differences between mean shifts were 0.32 V off, where 0.25 was allowed and predicting no change gives 0.44. That supports a large change's direction, and not its size. The other quantities are unchecked. Measured with Gd alone, in other stacks: about −0.35 V from a cap of unknown dose, though +0.11 V without the gate's silicon overlayer (Caraveo-Frescas et al., Applied Physics Letters, 2012). No measured shift was compared for Th.", "limits": "There is no silicon channel, gate metal or fixed charge, and the layer was put at the interface by hand. The potentials have no explicit long-range electrostatics. PET-MAD's energies favour large dipoles more than r²SCAN's do, so it probably exaggerates differences between layers. The slab's free faces can set its gap. The melt's height is fixed by an assumed volume for each oxide, which the added thickness mostly repeats.", "note": "This is one small glass. Its step scatters from glass to glass by 0.6 to 1.2 V, depending on the layer, so only the mean of many is a prediction. A state's shares are of its weight inside VASP's PAW spheres, and another division would give other shares.", "zero_of_the_shifts": "The blank only adds HfO₂ to HfO₂, which should shift nothing, yet its vacuum step lies 0.26 ± 0.05 V from that of the stack with no layer, for an unknown cause. So the zero of these shifts is unsure by about that much, and those from the blank were mostly more negative than the measured ones.", "threshold_shift_of_all_cells_V": {"mean": -0.355, "standard_error": 0.073, "cells": 128, "mean_from_the_stack_with_no_layer": -0.09}, "r2SCAN": {"vacuum_step_hafnia_less_silica_eV": -1.295, "slab_gap_eV": 4.455, "highest_filled_state_shares": {"O": 0.92, "Si": 0.0, "Hf": 0.04, "Gd": 0.02, "Th": 0.01}, "lowest_empty_state_shares": {"O": 0.14, "Si": 0.0, "Hf": 0.85, "Gd": 0.0, "Th": 0.01}, "threshold_shift_V": 0.547, "largest_force_left_eV_per_angstrom": 0.093, "dopants": {"Gd": {"effective_coordination_number": 5.29, "oxygen_bond_angstrom": 2.283, "share_of_its_oxygens_on_Si": 0.5, "share_of_its_oxygens_on_Hf": 0.45}, "Th": {"effective_coordination_number": 5.32, "oxygen_bond_angstrom": 2.339, "share_of_its_oxygens_on_Si": 0.4, "share_of_its_oxygens_on_Hf": 0.5}}, "Si_O_Si_bridges": 41, "oxygens_on_one_Si": 14, "O_O_bonds": 0}, "structure_from_the_learned_potentials": {"cell_angstrom": [10.5, 10.5, 29.0], "elements": "O Si Si O Si Si O O O O O O O O Si Si O Si O O Si O Si O O O O O O O O O Si Si Si Si O Si O O O O O O O O O Si Si Si O O Si O Si Si Si O O Si O Si O O O O O O O O Si O O O O Hf O Hf Hf O O Hf O O Hf O O O O O O O O O Hf O O O O Hf Hf O Hf Hf Hf O O Hf O Hf O O Hf Hf Hf O Hf O Hf Hf O Hf O O O O O O O O O O O O Hf O O Hf O O Hf Hf O O Gd O O Gd Gd O O Th O Gd Th O O Gd O O O Gd O O O", "tags": "001111010100100111101010100001111000001110011111100001000101111000001001212112212111211222221112121212211222212222211212111111122121111222211212111111111111111111111", "positions_angstrom": [[3.792, 8.636, 7.523], [7.759, 6.128, 5.79], [9.54, 0.77, 9.054], [8.693, 6.15, 12.291], [10.146, 8.972, 8.52], [0.101, 8.25, 15.199], [2.529, 9.743, 5.594], [4.394, 4.942, 9.723], [0.84, 8.974, 7.397], [9.703, 7.432, 8.803], [9.82, 1.981, 7.926], [0.315, 0.647, 5.906], [4.506, 3.644, 15.87], [5.934, 2.507, 5.5], [5.158, 8.145, 8.264], [5.018, 9.852, 10.487], [9.104, 3.719, 11.708], [3.181, 1.082, 8.989], [5.177, 9.787, 12.063], [5.305, 6.587, 7.882], [9.757, 2.189, 14.582], [7.894, 6.068, 7.401], [5.382, 3.996, 10.627], [7.062, 10.428, 5.454], [6.176, 2.912, 9.718], [6.581, 5.103, 5.342], [7.075, 1.338, 7.652], [5.059, 8.904, 5.217], [7.426, 7.683, 5.381], [5.203, 8.364, 9.851], [6.848, 9.377, 14.138], [6.21, 0.315, 9.961], [8.204, 5.026, 11.264], [0.003, 4.905, 5.929], [1.467, 10.311, 6.679], [2.9, 5.617, 5.723], [6.392, 8.9, 7.522], [5.436, 4.038, 5.807], [4.425, 3.359, 11.782], [4.088, 9.616, 14.378], [8.9, 1.425, 10.414], [0.161, 3.307, 5.776], [8.515, 2.015, 5.603], [6.58, 4.825, 11.383], [0.499, 1.596, 15.46], [0.19, 10.158, 9.606], [2.742, 2.251, 10.042], [8.715, 2.121, 11.893], [6.069, 1.524, 8.891], [7.073, 1.446, 6.033], [10.377, 5.223, 7.528], [4.625, 1.343, 8.231], [3.629, 8.592, 5.887], [8.658, 5.188, 9.719], [6.535, 8.962, 5.883], [9.963, 1.967, 6.306], [4.356, 5.309, 8.147], [2.699, 1.682, 12.79], [9.2, 5.596, 5.208], [2.813, 2.804, 11.629], [3.547, 10.328, 9.985], [5.373, 9.13, 13.513], [8.879, 9.996, 8.18], [1.372, 5.433, 5.255], [4.016, 4.548, 5.136], [2.956, 5.472, 7.349], [5.168, 4.098, 7.423], [2.117, 0.875, 7.752], [9.778, 1.585, 13.041], [3.246, 7.139, 5.315], [9.157, 5.873, 8.381], [7.254, 2.134, 12.579], [4.284, 7.357, 23.864], [9.591, 1.477, 18.028], [0.787, 10.171, 23.819], [6.101, 10.309, 19.654], [4.376, 8.968, 20.172], [0.786, 3.552, 22.329], [4.287, 8.803, 22.342], [1.196, 0.998, 19.213], [6.038, 4.966, 21.847], [2.402, 4.692, 19.707], [7.532, 8.879, 20.155], [9.434, 9.14, 18.372], [4.285, 3.551, 22.331], [1.366, 8.875, 14.337], [5.648, 1.347, 15.633], [6.038, 10.216, 21.857], [0.785, 4.917, 23.804], [7.784, 10.171, 23.818], [7.788, 4.918, 23.804], [2.536, 4.965, 21.848], [7.797, 3.659, 20.247], [0.803, 7.566, 16.526], [2.71, 10.246, 19.734], [7.783, 2.113, 23.86], [2.055, 5.677, 14.394], [7.783, 7.358, 23.863], [5.786, 6.501, 18.596], [6.035, 6.213, 23.434], [7.633, 7.614, 18.521], [4.284, 2.111, 23.862], [0.786, 8.805, 22.344], [1.129, 2.205, 17.442], [7.854, 2.442, 18.588], [2.536, 2.436, 22.047], [9.536, 7.69, 22.052], [7.786, 8.804, 22.343], [9.534, 10.217, 21.862], [6.111, 4.871, 19.728], [6.035, 7.69, 22.051], [2.535, 10.218, 21.86], [9.535, 6.212, 23.434], [9.534, 0.97, 23.443], [2.535, 6.213, 23.434], [0.786, 9.13, 20.21], [9.54, 5.116, 19.686], [0.786, 2.113, 23.859], [9.786, 0.127, 19.661], [6.035, 0.966, 23.441], [9.958, 3.808, 14.489], [0.606, 7.834, 18.522], [2.506, 8.868, 18.267], [4.275, 0.901, 19.151], [0.658, 3.713, 20.151], [0.822, 6.236, 19.747], [7.926, 0.961, 20.01], [9.535, 2.438, 22.048], [4.29, 10.169, 23.816], [7.802, 6.154, 19.978], [4.287, 4.917, 23.804], [3.054, 6.103, 18.441], [9.442, 6.58, 18.138], [2.794, 1.28, 16.608], [4.251, 7.735, 18.066], [9.536, 4.965, 21.847], [6.034, 2.438, 22.048], [7.784, 3.552, 22.33], [2.536, 7.691, 22.052], [4.288, 4.131, 20.283], [4.621, 2.104, 17.315], [2.536, 0.968, 23.442], [6.023, 3.459, 18.256], [0.786, 7.357, 23.863], [9.491, 5.233, 16.244], [9.555, 9.458, 15.441], [3.974, 7.084, 16.234], [3.168, 7.508, 14.34], [2.872, 4.996, 16.403], [2.845, 3.309, 18.179], [7.599, 7.723, 16.403], [7.556, 10.153, 16.133], [6.557, 0.993, 17.914], [7.496, 6.989, 14.218], [6.288, 3.07, 14.411], [0.834, 4.135, 16.887], [8.298, 1.888, 15.286], [0.378, 5.085, 13.032], [9.826, 6.932, 14.543], [7.414, 4.938, 14.998], [5.986, 9.029, 18.006], [2.334, 0.516, 14.516], [8.868, 4.108, 18.012], [5.287, 7.491, 13.476], [1.757, 3.996, 11.83]]}, "structure_after_r2SCAN": {"cell_angstrom": [10.5, 10.5, 29.0], "elements": "O Si Si O Si Si O O O O O O O O Si Si O Si O O Si O Si O O O O O O O O O Si Si Si Si O Si O O O O O O O O O Si Si Si O O Si O Si Si Si O O Si O Si O O O O O O O O Si O O O O Hf O Hf Hf O O Hf O O Hf O O O O O O O O O Hf O O O O Hf Hf O Hf Hf Hf O O Hf O Hf O O Hf Hf Hf O Hf O Hf Hf O Hf O O O O O O O O O O O O Hf O O Hf O O Hf Hf O O Gd O O Gd Gd O O Th O Gd Th O O Gd O O O Gd O O O", "tags": "001111010100100111101010100001111000001110011111100001000101111000001001212112212111211222221112121212211222212222211212111111122121111222211212111111111111111111111", "positions_angstrom": [[3.792, 8.636, 7.523], [7.759, 6.128, 5.79], [9.495, 0.727, 8.981], [8.675, 6.044, 12.132], [10.137, 8.945, 8.5], [0.084, 7.958, 14.988], [2.529, 9.743, 5.594], [4.347, 4.926, 9.718], [0.84, 8.974, 7.397], [9.704, 7.413, 8.834], [9.82, 1.981, 7.926], [0.315, 0.647, 5.906], [4.397, 3.316, 15.698], [5.934, 2.507, 5.5], [5.158, 8.145, 8.264], [4.998, 9.833, 10.477], [8.966, 3.562, 11.619], [3.19, 1.055, 8.966], [5.134, 9.798, 12.051], [5.305, 6.587, 7.882], [9.665, 1.97, 14.434], [7.894, 6.068, 7.401], [5.322, 3.961, 10.61], [7.062, 10.428, 5.454], [6.146, 2.9, 9.705], [6.581, 5.103, 5.342], [7.075, 1.338, 7.652], [5.059, 8.904, 5.217], [7.426, 7.683, 5.381], [5.197, 8.342, 9.853], [6.806, 9.177, 14.042], [6.188, 0.283, 9.934], [8.141, 4.904, 11.165], [0.003, 4.905, 5.929], [1.467, 10.311, 6.679], [2.9, 5.617, 5.723], [6.392, 8.9, 7.522], [5.436, 4.038, 5.807], [4.389, 3.313, 11.778], [4.021, 9.361, 14.297], [8.756, 1.33, 10.285], [0.161, 3.307, 5.776], [8.515, 2.015, 5.603], [6.519, 4.798, 11.342], [0.408, 1.36, 15.294], [0.128, 10.128, 9.597], [2.767, 2.221, 9.999], [8.583, 1.96, 11.779], [6.067, 1.508, 8.888], [7.073, 1.446, 6.033], [10.377, 5.223, 7.528], [4.625, 1.343, 8.231], [3.629, 8.592, 5.887], [8.639, 5.077, 9.642], [6.535, 8.962, 5.883], [9.963, 1.967, 6.306], [4.356, 5.309, 8.147], [2.681, 1.57, 12.706], [9.2, 5.596, 5.208], [2.791, 2.719, 11.583], [3.529, 10.286, 9.949], [5.327, 8.984, 13.419], [8.889, 9.957, 8.068], [1.372, 5.433, 5.255], [4.016, 4.548, 5.136], [2.956, 5.472, 7.349], [5.168, 4.098, 7.423], [2.117, 0.875, 7.752], [9.659, 1.379, 12.885], [3.246, 7.139, 5.315], [9.157, 5.873, 8.381], [7.115, 1.927, 12.409], [4.211, 6.988, 23.596], [9.503, 1.133, 17.806], [0.714, 9.803, 23.551], [6.029, 9.955, 19.422], [4.3, 8.617, 19.927], [0.713, 3.183, 22.061], [4.214, 8.434, 22.074], [1.121, 0.634, 18.982], [5.965, 4.598, 21.58], [2.342, 4.341, 19.467], [7.47, 8.528, 19.919], [9.359, 8.827, 18.124], [4.212, 3.182, 22.063], [1.342, 8.555, 14.108], [5.556, 1.042, 15.467], [5.965, 9.848, 21.59], [0.712, 4.548, 23.536], [7.71, 9.802, 23.55], [7.715, 4.549, 23.536], [2.463, 4.596, 21.58], [7.712, 3.303, 20.006], [0.737, 7.262, 16.331], [2.637, 9.893, 19.482], [7.71, 1.744, 23.592], [1.984, 5.398, 14.225], [7.71, 6.989, 23.595], [5.734, 6.147, 18.346], [5.962, 5.844, 23.166], [7.55, 7.253, 18.318], [4.211, 1.742, 23.594], [0.713, 8.436, 22.076], [1.049, 1.904, 17.27], [7.779, 2.101, 18.37], [2.463, 2.068, 21.779], [9.463, 7.322, 21.784], [7.713, 8.435, 22.075], [9.461, 9.848, 21.594], [6.038, 4.517, 19.475], [5.962, 7.321, 21.783], [2.462, 9.849, 21.592], [9.462, 5.843, 23.166], [9.461, 0.601, 23.175], [2.462, 5.844, 23.166], [0.711, 8.78, 19.964], [9.485, 4.767, 19.451], [0.713, 1.744, 23.591], [9.71, -0.218, 19.424], [5.962, 0.597, 23.173], [9.885, 3.575, 14.311], [0.544, 7.499, 18.31], [2.445, 8.514, 18.038], [4.206, 0.533, 18.919], [0.586, 3.355, 19.895], [0.777, 5.874, 19.495], [7.859, 0.609, 19.783], [9.462, 2.069, 21.781], [4.217, 9.8, 23.548], [7.725, 5.78, 19.738], [4.214, 4.548, 23.536], [3.045, 5.779, 18.265], [9.382, 6.272, 17.981], [2.694, 0.954, 16.432], [4.198, 7.398, 17.843], [9.463, 4.596, 21.579], [5.961, 2.069, 21.78], [7.711, 3.184, 22.062], [2.463, 7.322, 21.784], [4.225, 3.767, 20.033], [4.536, 1.753, 17.111], [2.462, 0.599, 23.174], [5.957, 3.106, 18.016], [0.713, 6.989, 23.595], [9.374, 4.983, 16.053], [9.577, 9.2, 15.222], [3.917, 6.791, 16.01], [3.154, 7.205, 14.06], [2.776, 4.708, 16.203], [2.772, 2.962, 17.976], [7.62, 7.412, 16.21], [7.614, 9.864, 16.014], [6.488, 0.645, 17.725], [7.432, 6.768, 13.998], [6.153, 2.81, 14.27], [0.731, 3.839, 16.757], [8.22, 1.656, 15.152], [0.279, 4.939, 12.871], [9.792, 6.672, 14.338], [7.305, 4.7, 14.758], [5.937, 8.674, 17.794], [2.23, 0.235, 14.336], [8.76, 3.782, 17.797], [5.264, 7.356, 13.207], [1.716, 3.888, 11.694]]}, "run_times": ["melt and quench of 2 cells with the learned potential PET-MAD, 64 runs (165 atoms): 2,091 to 6,829 s each on 4 vCPUs (AMD EPYC, Intel Xeon).", "r²SCAN relaxation in VASP, 128 runs (165 atoms): 1,042 to 4,880 s each on 16 vCPUs (AMD EPYC, Intel Xeon).", "HSE06 single point in VASP, 4 runs (165 atoms): 1,781 to 2,546 s each on 16 vCPUs (AMD EPYC)."]}